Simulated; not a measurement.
{"series": "on β-Si₃N₄(0001) with 6.0 NH₂ and 6.0 NH per nm²: a precursor of Si binds at N–H and loses OMe as MeOH", "what_changes": "the rest of the precursor", "about": "These values are gathered from the members' own records, and the series may have further members that aren't given here. A pair of members is compared in the methods that have both. The methods disagree on it if two put it in opposite orders, each by more than any stated margin, and it's otherwise too close to tell if one is within that margin. Signs are counted likewise. A percentage is null where the mean size is within the margin. Agreement between methods doesn't show that they're right.", "quantities": [{"quantity": "the barrier from the lowest earlier minimum on the surface to the saddle, in eV", "methods_and_checks": [{"for": ["Si(nPr)(OMe)₃", "SiMe₃(OMe)"], "about": "Plane-wave PAW DFT on slabs in the DFT code, with no zero-point terms. A learned potential proposed the structures, r²SCAN+rVV10 converged them, and any other method is a single point on those. This sort of step missed our check against measurements. Against 4 measured apparent activation energies, of silanes with silica's OH and of water with Al–CH₃, with zero-point terms added, r²SCAN+rVV10 was off by 0.27 eV on average (31% of their mean size), and too low in 2. On the same structures the error was 0.26 eV (30%) in HSE06-D3(BJ), 0.28 eV (33%) in rev-vdW-DF2, 0.48 eV (56%) in RPBE. Of 5 differences over 0.3 eV between those cases, r²SCAN+rVV10 had the right sign in 3, and was off by 0.45 eV (55%) on average. One reference was measured in supercritical CO₂, and one is our slope through two measured rates. No barrier of a metal precursor, or on a nitride, was checked. As a rough test of energies, one molecule's ligand exchanges in r²SCAN+rVV10 released this share of a whole cycle's measured heat, which includes the film's condensation: 72% for Al₂O₃. RPBE has no dispersion term, so can put a state that dispersion binds, as it does a large adsorbed molecule, far too high. The methods' agreement is therefore also counted without it. A value “on a cluster” is a hybrid's on the slab, corrected to the named method on a cluster that is cut from it, and so isn't independent of that hybrid's."}, {"for": ["SiPh(OMe)₃"], "about": "Plane-wave PAW DFT on slabs in the DFT code, with no zero-point terms. A learned potential proposed the structures, r²SCAN+rVV10 converged them, and any other method is a single point on those. This sort of step missed our check against measurements. Against 4 measured apparent activation energies, of silanes with silica's OH and of water with Al–CH₃, with zero-point terms added, r²SCAN+rVV10 was off by 0.27 eV on average (31% of their mean size), and too low in 2. On the same structures the error was 0.26 eV (30%) in HSE06-D3(BJ), 0.28 eV (33%) in rev-vdW-DF2, 0.48 eV (56%) in RPBE. Of 5 differences over 0.3 eV between those cases, r²SCAN+rVV10 had the right sign in 3, and was off by 0.45 eV (55%) on average. One reference was measured in supercritical CO₂, and one is our slope through two measured rates. No barrier of a metal precursor, or on a nitride, was checked. As a rough test of energies, one molecule's ligand exchanges in r²SCAN+rVV10 released this share of a whole cycle's measured heat, which includes the film's condensation: 72% for Al₂O₃. RPBE has no dispersion term, so can put a state that dispersion binds, as it does a large adsorbed molecule, far too high. The methods' agreement is therefore also counted without it."}], "members": [{"member": "Si(nPr)(OMe)₃", "note": "Its own record lists a doubt.", "r²SCAN+rVV10": 1.12, "CCSD(T) on a cluster": 1.26, "HSE06-D3(BJ)": 1.18, "rev-vdW-DF2": 1.12, "RPBE": 1.79, "ωB97M-V": 1.21}, {"member": "SiMe₃(OMe)", "r²SCAN+rVV10": 1.41, "CCSD(T) on a cluster": 1.54, "HSE06-D3(BJ)": 1.38, "rev-vdW-DF2": 1.37, "RPBE": 2.01, "ωB97M-V": 1.47}, {"member": "SiPh(OMe)₃", "note": "Its own record lists a doubt.", "r²SCAN+rVV10": 1.08, "HSE06-D3(BJ)": 1.13, "rev-vdW-DF2": 1.08, "RPBE": 1.71, "ωB97M-V": 1.18}], "agreement": {"margin": 0.03, "all methods but CCSD(T) on a cluster and RPBE": {"on_each_member's_sign": {"agree": 3, "disagree": 0}, "on_each_pair's_order": {"agree": 2, "disagree": 0, "too_close_to_tell": 1}}, "all methods": {"on_each_member's_sign": {"agree": 3, "disagree": 0}, "on_each_pair's_order": {"agree": 2, "disagree": 0, "too_close_to_tell": 1}}, "HSE06-D3(BJ) against r²SCAN+rVV10": {"on_each_member's_sign": {"agree": 3, "disagree": 0}, "on_each_pair's_order": {"agree": 3, "disagree": 0}, "mean_difference": 0.0267, "mean_absolute_difference_as_percent_of_the_mean_size": 3.9, "mean_absolute_difference_in_changes_between_members_as_percent_of_their_mean_size": 27.3}, "rev-vdW-DF2 against r²SCAN+rVV10": {"on_each_member's_sign": {"agree": 3, "disagree": 0}, "on_each_pair's_order": {"agree": 3, "disagree": 0}, "mean_difference": -0.0133, "mean_absolute_difference_as_percent_of_the_mean_size": 1.1, "mean_absolute_difference_in_changes_between_members_as_percent_of_their_mean_size": 12.1}, "ωB97M-V against r²SCAN+rVV10": {"on_each_member's_sign": {"agree": 3, "disagree": 0}, "on_each_pair's_order": {"agree": 2, "disagree": 0, "too_close_to_tell": 1}, "mean_difference": 0.0833, "mean_absolute_difference_as_percent_of_the_mean_size": 6.9, "mean_absolute_difference_in_changes_between_members_as_percent_of_their_mean_size": 12.1}, "RPBE against r²SCAN+rVV10": {"on_each_member's_sign": {"agree": 3, "disagree": 0}, "on_each_pair's_order": {"agree": 3, "disagree": 0}, "mean_difference": 0.633, "mean_absolute_difference_as_percent_of_the_mean_size": 52.6, "mean_absolute_difference_in_changes_between_members_as_percent_of_their_mean_size": 21.2}, "CCSD(T) on a cluster against r²SCAN+rVV10": {"on_each_member's_sign": {"agree": 2, "disagree": 0}, "on_each_pair's_order": {"agree": 1, "disagree": 0}, "mean_difference": 0.135, "mean_absolute_difference_as_percent_of_the_mean_size": 10.7, "mean_absolute_difference_in_changes_between_members_as_percent_of_their_mean_size": 3.4}}}, {"quantity": "the largest rise on the whole way from the reactants to the products, any desorption included, in eV", "methods_and_checks": [{"for": ["Si(nPr)(OMe)₃", "SiMe₃(OMe)"], "about": "Plane-wave PAW DFT on slabs in the DFT code, with no zero-point terms. A learned potential proposed the structures, r²SCAN+rVV10 converged them, and any other method is a single point on those. This sort of step missed our check against measurements. Against 4 measured apparent activation energies, of silanes with silica's OH and of water with Al–CH₃, with zero-point terms added, r²SCAN+rVV10 was off by 0.27 eV on average (31% of their mean size), and too low in 2. On the same structures the error was 0.26 eV (30%) in HSE06-D3(BJ), 0.28 eV (33%) in rev-vdW-DF2, 0.48 eV (56%) in RPBE. Of 5 differences over 0.3 eV between those cases, r²SCAN+rVV10 had the right sign in 3, and was off by 0.45 eV (55%) on average. One reference was measured in supercritical CO₂, and one is our slope through two measured rates. No barrier of a metal precursor, or on a nitride, was checked. As a rough test of energies, one molecule's ligand exchanges in r²SCAN+rVV10 released this share of a whole cycle's measured heat, which includes the film's condensation: 72% for Al₂O₃. RPBE has no dispersion term, so can put a state that dispersion binds, as it does a large adsorbed molecule, far too high. The methods' agreement is therefore also counted without it. A value “on a cluster” is a hybrid's on the slab, corrected to the named method on a cluster that is cut from it, and so isn't independent of that hybrid's."}, {"for": ["SiPh(OMe)₃"], "about": "Plane-wave PAW DFT on slabs in the DFT code, with no zero-point terms. A learned potential proposed the structures, r²SCAN+rVV10 converged them, and any other method is a single point on those. This sort of step missed our check against measurements. Against 4 measured apparent activation energies, of silanes with silica's OH and of water with Al–CH₃, with zero-point terms added, r²SCAN+rVV10 was off by 0.27 eV on average (31% of their mean size), and too low in 2. On the same structures the error was 0.26 eV (30%) in HSE06-D3(BJ), 0.28 eV (33%) in rev-vdW-DF2, 0.48 eV (56%) in RPBE. Of 5 differences over 0.3 eV between those cases, r²SCAN+rVV10 had the right sign in 3, and was off by 0.45 eV (55%) on average. One reference was measured in supercritical CO₂, and one is our slope through two measured rates. No barrier of a metal precursor, or on a nitride, was checked. As a rough test of energies, one molecule's ligand exchanges in r²SCAN+rVV10 released this share of a whole cycle's measured heat, which includes the film's condensation: 72% for Al₂O₃. RPBE has no dispersion term, so can put a state that dispersion binds, as it does a large adsorbed molecule, far too high. The methods' agreement is therefore also counted without it."}], "members": [{"member": "Si(nPr)(OMe)₃", "note": "Its own record lists a doubt.", "r²SCAN+rVV10": 1.12, "CCSD(T) on a cluster": 1.26, "HSE06-D3(BJ)": 1.18, "rev-vdW-DF2": 1.12, "RPBE": 2.06, "ωB97M-V": 1.21}, {"member": "SiMe₃(OMe)", "r²SCAN+rVV10": 1.41, "CCSD(T) on a cluster": 1.54, "HSE06-D3(BJ)": 1.38, "rev-vdW-DF2": 1.37, "RPBE": 2.22, "ωB97M-V": 1.47}, {"member": "SiPh(OMe)₃", "note": "Its own record lists a doubt.", "r²SCAN+rVV10": 1.08, "HSE06-D3(BJ)": 1.13, "rev-vdW-DF2": 1.08, "RPBE": 2.01, "ωB97M-V": 1.18}], "agreement": {"margin": 0.03, "all methods but CCSD(T) on a cluster and RPBE": {"on_each_member's_sign": {"agree": 3, "disagree": 0}, "on_each_pair's_order": {"agree": 2, "disagree": 0, "too_close_to_tell": 1}}, "all methods": {"on_each_member's_sign": {"agree": 3, "disagree": 0}, "on_each_pair's_order": {"agree": 2, "disagree": 0, "too_close_to_tell": 1}}, "HSE06-D3(BJ) against r²SCAN+rVV10": {"on_each_member's_sign": {"agree": 3, "disagree": 0}, "on_each_pair's_order": {"agree": 3, "disagree": 0}, "mean_difference": 0.0267, "mean_absolute_difference_as_percent_of_the_mean_size": 3.9, "mean_absolute_difference_in_changes_between_members_as_percent_of_their_mean_size": 27.3}, "rev-vdW-DF2 against r²SCAN+rVV10": {"on_each_member's_sign": {"agree": 3, "disagree": 0}, "on_each_pair's_order": {"agree": 3, "disagree": 0}, "mean_difference": -0.0133, "mean_absolute_difference_as_percent_of_the_mean_size": 1.1, "mean_absolute_difference_in_changes_between_members_as_percent_of_their_mean_size": 12.1}, "ωB97M-V against r²SCAN+rVV10": {"on_each_member's_sign": {"agree": 3, "disagree": 0}, "on_each_pair's_order": {"agree": 2, "disagree": 0, "too_close_to_tell": 1}, "mean_difference": 0.0833, "mean_absolute_difference_as_percent_of_the_mean_size": 6.9, "mean_absolute_difference_in_changes_between_members_as_percent_of_their_mean_size": 12.1}, "RPBE against r²SCAN+rVV10": {"on_each_member's_sign": {"agree": 3, "disagree": 0}, "on_each_pair's_order": {"agree": 3, "disagree": 0}, "mean_difference": 0.893, "mean_absolute_difference_as_percent_of_the_mean_size": 74.2, "mean_absolute_difference_in_changes_between_members_as_percent_of_their_mean_size": 39.4}, "CCSD(T) on a cluster against r²SCAN+rVV10": {"on_each_member's_sign": {"agree": 2, "disagree": 0}, "on_each_pair's_order": {"agree": 1, "disagree": 0}, "mean_difference": 0.135, "mean_absolute_difference_as_percent_of_the_mean_size": 10.7, "mean_absolute_difference_in_changes_between_members_as_percent_of_their_mean_size": 3.4}}}, {"quantity": "the saddle's energy from the gas, in eV", "methods_and_checks": [{"for": ["Si(nPr)(OMe)₃", "SiMe₃(OMe)"], "about": "Plane-wave PAW DFT on slabs in the DFT code, with no zero-point terms. A learned potential proposed the structures, r²SCAN+rVV10 converged them, and any other method is a single point on those. This sort of step missed our check against measurements. Against 4 measured apparent activation energies, of silanes with silica's OH and of water with Al–CH₃, with zero-point terms added, r²SCAN+rVV10 was off by 0.27 eV on average (31% of their mean size), and too low in 2. On the same structures the error was 0.26 eV (30%) in HSE06-D3(BJ), 0.28 eV (33%) in rev-vdW-DF2, 0.48 eV (56%) in RPBE. Of 5 differences over 0.3 eV between those cases, r²SCAN+rVV10 had the right sign in 3, and was off by 0.45 eV (55%) on average. One reference was measured in supercritical CO₂, and one is our slope through two measured rates. No barrier of a metal precursor, or on a nitride, was checked. As a rough test of energies, one molecule's ligand exchanges in r²SCAN+rVV10 released this share of a whole cycle's measured heat, which includes the film's condensation: 72% for Al₂O₃. RPBE has no dispersion term, so can put a state that dispersion binds, as it does a large adsorbed molecule, far too high. The methods' agreement is therefore also counted without it. A value “on a cluster” is a hybrid's on the slab, corrected to the named method on a cluster that is cut from it, and so isn't independent of that hybrid's."}, {"for": ["SiPh(OMe)₃"], "about": "Plane-wave PAW DFT on slabs in the DFT code, with no zero-point terms. A learned potential proposed the structures, r²SCAN+rVV10 converged them, and any other method is a single point on those. This sort of step missed our check against measurements. Against 4 measured apparent activation energies, of silanes with silica's OH and of water with Al–CH₃, with zero-point terms added, r²SCAN+rVV10 was off by 0.27 eV on average (31% of their mean size), and too low in 2. On the same structures the error was 0.26 eV (30%) in HSE06-D3(BJ), 0.28 eV (33%) in rev-vdW-DF2, 0.48 eV (56%) in RPBE. Of 5 differences over 0.3 eV between those cases, r²SCAN+rVV10 had the right sign in 3, and was off by 0.45 eV (55%) on average. One reference was measured in supercritical CO₂, and one is our slope through two measured rates. No barrier of a metal precursor, or on a nitride, was checked. As a rough test of energies, one molecule's ligand exchanges in r²SCAN+rVV10 released this share of a whole cycle's measured heat, which includes the film's condensation: 72% for Al₂O₃. RPBE has no dispersion term, so can put a state that dispersion binds, as it does a large adsorbed molecule, far too high. The methods' agreement is therefore also counted without it."}], "members": [{"member": "Si(nPr)(OMe)₃", "note": "Its own record lists a doubt.", "r²SCAN+rVV10": 0.36, "CCSD(T) on a cluster": 0.45, "HSE06-D3(BJ)": 0.36, "rev-vdW-DF2": 0.43, "RPBE": 2.06, "ωB97M-V": 0.4}, {"member": "SiMe₃(OMe)", "r²SCAN+rVV10": 0.92, "CCSD(T) on a cluster": 1.02, "HSE06-D3(BJ)": 0.84, "rev-vdW-DF2": 0.93, "RPBE": 2.22, "ωB97M-V": 0.96}, {"member": "SiPh(OMe)₃", "note": "Its own record lists a doubt.", "r²SCAN+rVV10": 0.33, "HSE06-D3(BJ)": 0.3, "rev-vdW-DF2": 0.41, "RPBE": 2.01, "ωB97M-V": 0.38}], "agreement": {"margin": 0.03, "all methods but CCSD(T) on a cluster and RPBE": {"on_each_member's_sign": {"agree": 3, "disagree": 0}, "on_each_pair's_order": {"agree": 2, "disagree": 0, "too_close_to_tell": 1}}, "all methods": {"on_each_member's_sign": {"agree": 3, "disagree": 0}, "on_each_pair's_order": {"agree": 2, "disagree": 0, "too_close_to_tell": 1}}, "HSE06-D3(BJ) against r²SCAN+rVV10": {"on_each_member's_sign": {"agree": 3, "disagree": 0}, "on_each_pair's_order": {"agree": 2, "disagree": 0, "too_close_to_tell": 1}, "mean_difference": -0.0367, "mean_absolute_difference_as_percent_of_the_mean_size": 6.8, "mean_absolute_difference_in_changes_between_members_as_percent_of_their_mean_size": 13.6}, "rev-vdW-DF2 against r²SCAN+rVV10": {"on_each_member's_sign": {"agree": 3, "disagree": 0}, "on_each_pair's_order": {"agree": 2, "disagree": 0, "too_close_to_tell": 1}, "mean_difference": 0.0533, "mean_absolute_difference_as_percent_of_the_mean_size": 9.9, "mean_absolute_difference_in_changes_between_members_as_percent_of_their_mean_size": 11.9}, "ωB97M-V against r²SCAN+rVV10": {"on_each_member's_sign": {"agree": 3, "disagree": 0}, "on_each_pair's_order": {"agree": 2, "disagree": 0, "too_close_to_tell": 1}, "mean_difference": 0.0433, "mean_absolute_difference_as_percent_of_the_mean_size": 8.1, "mean_absolute_difference_in_changes_between_members_as_percent_of_their_mean_size": 1.7}, "RPBE against r²SCAN+rVV10": {"on_each_member's_sign": {"agree": 3, "disagree": 0}, "on_each_pair's_order": {"agree": 2, "disagree": 0, "too_close_to_tell": 1}, "mean_difference": 1.56, "mean_absolute_difference_as_percent_of_the_mean_size": 290.7, "mean_absolute_difference_in_changes_between_members_as_percent_of_their_mean_size": 67.8}, "CCSD(T) on a cluster against r²SCAN+rVV10": {"on_each_member's_sign": {"agree": 2, "disagree": 0}, "on_each_pair's_order": {"agree": 1, "disagree": 0}, "mean_difference": 0.095, "mean_absolute_difference_as_percent_of_the_mean_size": 14.8, "mean_absolute_difference_in_changes_between_members_as_percent_of_their_mean_size": 1.8}}}, {"quantity": "the adsorption energy, in eV", "methods_and_checks": [{"for": ["Si(nPr)(OMe)₃", "SiMe₃(OMe)"], "about": "Plane-wave PAW DFT on slabs in the DFT code, with no zero-point terms. A learned potential proposed the structures, r²SCAN+rVV10 converged them, and any other method is a single point on those. This sort of step missed our check against measurements. Against 4 measured apparent activation energies, of silanes with silica's OH and of water with Al–CH₃, with zero-point terms added, r²SCAN+rVV10 was off by 0.27 eV on average (31% of their mean size), and too low in 2. On the same structures the error was 0.26 eV (30%) in HSE06-D3(BJ), 0.28 eV (33%) in rev-vdW-DF2, 0.48 eV (56%) in RPBE. Of 5 differences over 0.3 eV between those cases, r²SCAN+rVV10 had the right sign in 3, and was off by 0.45 eV (55%) on average. One reference was measured in supercritical CO₂, and one is our slope through two measured rates. No barrier of a metal precursor, or on a nitride, was checked. As a rough test of energies, one molecule's ligand exchanges in r²SCAN+rVV10 released this share of a whole cycle's measured heat, which includes the film's condensation: 72% for Al₂O₃. RPBE has no dispersion term, so can put a state that dispersion binds, as it does a large adsorbed molecule, far too high. The methods' agreement is therefore also counted without it. A value “on a cluster” is a hybrid's on the slab, corrected to the named method on a cluster that is cut from it, and so isn't independent of that hybrid's."}, {"for": ["SiPh(OMe)₃"], "about": "Plane-wave PAW DFT on slabs in the DFT code, with no zero-point terms. A learned potential proposed the structures, r²SCAN+rVV10 converged them, and any other method is a single point on those. This sort of step missed our check against measurements. Against 4 measured apparent activation energies, of silanes with silica's OH and of water with Al–CH₃, with zero-point terms added, r²SCAN+rVV10 was off by 0.27 eV on average (31% of their mean size), and too low in 2. On the same structures the error was 0.26 eV (30%) in HSE06-D3(BJ), 0.28 eV (33%) in rev-vdW-DF2, 0.48 eV (56%) in RPBE. Of 5 differences over 0.3 eV between those cases, r²SCAN+rVV10 had the right sign in 3, and was off by 0.45 eV (55%) on average. One reference was measured in supercritical CO₂, and one is our slope through two measured rates. No barrier of a metal precursor, or on a nitride, was checked. As a rough test of energies, one molecule's ligand exchanges in r²SCAN+rVV10 released this share of a whole cycle's measured heat, which includes the film's condensation: 72% for Al₂O₃. RPBE has no dispersion term, so can put a state that dispersion binds, as it does a large adsorbed molecule, far too high. The methods' agreement is therefore also counted without it."}], "members": [{"member": "Si(nPr)(OMe)₃", "note": "Its own record lists a doubt.", "r²SCAN+rVV10": -0.77, "CCSD(T) on a cluster": -0.81, "HSE06-D3(BJ)": -0.82, "rev-vdW-DF2": -0.69, "RPBE": 0.27, "ωB97M-V": -0.81}, {"member": "SiMe₃(OMe)", "r²SCAN+rVV10": -0.49, "CCSD(T) on a cluster": -0.52, "HSE06-D3(BJ)": -0.54, "rev-vdW-DF2": -0.43, "RPBE": 0.22, "ωB97M-V": -0.51}, {"member": "SiPh(OMe)₃", "note": "Its own record lists a doubt.", "r²SCAN+rVV10": -0.75, "HSE06-D3(BJ)": -0.83, "rev-vdW-DF2": -0.66, "RPBE": 0.3, "ωB97M-V": -0.8}], "agreement": {"margin": 0.03, "all methods but CCSD(T) on a cluster and RPBE": {"on_each_member's_sign": {"agree": 3, "disagree": 0}, "on_each_pair's_order": {"agree": 2, "disagree": 0, "too_close_to_tell": 1}}, "all methods": {"on_each_member's_sign": {"agree": 0, "disagree": 3}, "on_each_pair's_order": {"agree": 0, "disagree": 2, "too_close_to_tell": 1}}, "HSE06-D3(BJ) against r²SCAN+rVV10": {"on_each_member's_sign": {"agree": 3, "disagree": 0}, "on_each_pair's_order": {"agree": 2, "disagree": 0, "too_close_to_tell": 1}, "mean_difference": -0.06, "mean_absolute_difference_as_percent_of_the_mean_size": 9.0, "mean_absolute_difference_in_changes_between_members_as_percent_of_their_mean_size": 10.7}, "rev-vdW-DF2 against r²SCAN+rVV10": {"on_each_member's_sign": {"agree": 3, "disagree": 0}, "on_each_pair's_order": {"agree": 2, "disagree": 0, "too_close_to_tell": 1}, "mean_difference": 0.0767, "mean_absolute_difference_as_percent_of_the_mean_size": 11.4, "mean_absolute_difference_in_changes_between_members_as_percent_of_their_mean_size": 10.7}, "ωB97M-V against r²SCAN+rVV10": {"on_each_member's_sign": {"agree": 3, "disagree": 0}, "on_each_pair's_order": {"agree": 2, "disagree": 0, "too_close_to_tell": 1}, "mean_difference": -0.0367, "mean_absolute_difference_as_percent_of_the_mean_size": 5.5, "mean_absolute_difference_in_changes_between_members_as_percent_of_their_mean_size": 10.7}, "RPBE against r²SCAN+rVV10": {"on_each_member's_sign": {"agree": 0, "disagree": 3}, "on_each_pair's_order": {"agree": 0, "disagree": 2, "too_close_to_tell": 1}, "mean_difference": 0.933, "mean_absolute_difference_as_percent_of_the_mean_size": 139.3, "mean_absolute_difference_in_changes_between_members_as_percent_of_their_mean_size": 121.4}, "CCSD(T) on a cluster against r²SCAN+rVV10": {"on_each_member's_sign": {"agree": 2, "disagree": 0}, "on_each_pair's_order": {"agree": 1, "disagree": 0}, "mean_difference": -0.035, "mean_absolute_difference_as_percent_of_the_mean_size": 5.6, "mean_absolute_difference_in_changes_between_members_as_percent_of_their_mean_size": 3.6}}}, {"quantity": "the reaction energy, in eV", "methods_and_checks": [{"for": ["Si(nPr)(OMe)₃", "SiMe₃(OMe)"], "about": "Plane-wave PAW DFT on slabs in the DFT code, with no zero-point terms. A learned potential proposed the structures, r²SCAN+rVV10 converged them, and any other method is a single point on those. This sort of step missed our check against measurements. Against 4 measured apparent activation energies, of silanes with silica's OH and of water with Al–CH₃, with zero-point terms added, r²SCAN+rVV10 was off by 0.27 eV on average (31% of their mean size), and too low in 2. On the same structures the error was 0.26 eV (30%) in HSE06-D3(BJ), 0.28 eV (33%) in rev-vdW-DF2, 0.48 eV (56%) in RPBE. Of 5 differences over 0.3 eV between those cases, r²SCAN+rVV10 had the right sign in 3, and was off by 0.45 eV (55%) on average. One reference was measured in supercritical CO₂, and one is our slope through two measured rates. No barrier of a metal precursor, or on a nitride, was checked. As a rough test of energies, one molecule's ligand exchanges in r²SCAN+rVV10 released this share of a whole cycle's measured heat, which includes the film's condensation: 72% for Al₂O₃. RPBE has no dispersion term, so can put a state that dispersion binds, as it does a large adsorbed molecule, far too high. The methods' agreement is therefore also counted without it. A value “on a cluster” is a hybrid's on the slab, corrected to the named method on a cluster that is cut from it, and so isn't independent of that hybrid's."}, {"for": ["SiPh(OMe)₃"], "about": "Plane-wave PAW DFT on slabs in the DFT code, with no zero-point terms. A learned potential proposed the structures, r²SCAN+rVV10 converged them, and any other method is a single point on those. This sort of step missed our check against measurements. Against 4 measured apparent activation energies, of silanes with silica's OH and of water with Al–CH₃, with zero-point terms added, r²SCAN+rVV10 was off by 0.27 eV on average (31% of their mean size), and too low in 2. On the same structures the error was 0.26 eV (30%) in HSE06-D3(BJ), 0.28 eV (33%) in rev-vdW-DF2, 0.48 eV (56%) in RPBE. Of 5 differences over 0.3 eV between those cases, r²SCAN+rVV10 had the right sign in 3, and was off by 0.45 eV (55%) on average. One reference was measured in supercritical CO₂, and one is our slope through two measured rates. No barrier of a metal precursor, or on a nitride, was checked. As a rough test of energies, one molecule's ligand exchanges in r²SCAN+rVV10 released this share of a whole cycle's measured heat, which includes the film's condensation: 72% for Al₂O₃. RPBE has no dispersion term, so can put a state that dispersion binds, as it does a large adsorbed molecule, far too high. The methods' agreement is therefore also counted without it."}], "members": [{"member": "Si(nPr)(OMe)₃", "note": "Its own record lists a doubt.", "r²SCAN+rVV10": -0.12, "HSE06-D3(BJ)": -0.3, "rev-vdW-DF2": -0.08, "RPBE": 0.7, "ωB97M-V": -0.19}, {"member": "SiMe₃(OMe)", "r²SCAN+rVV10": 0.2, "CCSD(T) on a cluster": 0.14, "HSE06-D3(BJ)": -0.01, "rev-vdW-DF2": 0.2, "RPBE": 0.71, "ωB97M-V": 0.15}, {"member": "SiPh(OMe)₃", "note": "Its own record lists a doubt. In RPBE another of its products lies lower.", "r²SCAN+rVV10": -0.21, "HSE06-D3(BJ)": -0.41, "rev-vdW-DF2": -0.16, "RPBE": 0.69, "ωB97M-V": -0.3}], "agreement": {"margin": 0.03, "all methods but RPBE and CCSD(T) on a cluster": {"on_each_member's_sign": {"agree": 2, "disagree": 0, "too_close_to_tell": 1}, "on_each_pair's_order": {"agree": 3, "disagree": 0}}, "all methods": {"on_each_member's_sign": {"agree": 0, "disagree": 2, "too_close_to_tell": 1}, "on_each_pair's_order": {"agree": 0, "disagree": 0, "too_close_to_tell": 3}}, "HSE06-D3(BJ) against r²SCAN+rVV10": {"on_each_member's_sign": {"agree": 2, "disagree": 0, "too_close_to_tell": 1}, "on_each_pair's_order": {"agree": 3, "disagree": 0}, "mean_difference": -0.197, "mean_absolute_difference_as_percent_of_the_mean_size": 111.3, "mean_absolute_difference_in_changes_between_members_as_percent_of_their_mean_size": 7.3}, "rev-vdW-DF2 against r²SCAN+rVV10": {"on_each_member's_sign": {"agree": 3, "disagree": 0}, "on_each_pair's_order": {"agree": 3, "disagree": 0}, "mean_difference": 0.03, "mean_absolute_difference_as_percent_of_the_mean_size": 17.0, "mean_absolute_difference_in_changes_between_members_as_percent_of_their_mean_size": 12.2}, "ωB97M-V against r²SCAN+rVV10": {"on_each_member's_sign": {"agree": 3, "disagree": 0}, "on_each_pair's_order": {"agree": 3, "disagree": 0}, "mean_difference": -0.07, "mean_absolute_difference_as_percent_of_the_mean_size": 39.6, "mean_absolute_difference_in_changes_between_members_as_percent_of_their_mean_size": 9.8}, "RPBE against r²SCAN+rVV10": {"on_each_member's_sign": {"agree": 1, "disagree": 2}, "on_each_pair's_order": {"agree": 0, "disagree": 0, "too_close_to_tell": 3}, "mean_difference": 0.743, "mean_absolute_difference_as_percent_of_the_mean_size": 420.8, "mean_absolute_difference_in_changes_between_members_as_percent_of_their_mean_size": 95.1}}}]}